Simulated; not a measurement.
{"formula": "Ti7SiN8", "space_group": "Fm-3m", "property": "vacancy", "of": {"defect": "Si vacancy", "charge": 0}, "method": {"name": "r²SCAN supercell, relaxed in a fixed cell", "program": "dft", "known_error": "In 25 pure metals the vacancy's energy was 0.3 eV from the measured one on average and up to 1.1 eV off; no alloy or metallic compound was checked, and of magnetic compounds only two oxides, whose O vacancies were 0.3 and 0.9 eV too high."}, "notes": ["It is in a supercell of 96 atoms that repeats every 10.3 Å."], "values": {"formation_energy_with_its_atom_put_in_its_element_eV": -2.03, "the_same_with_no_atom_moved_eV": 1.49, "element_as": "Si (space group Fd-3m)", "change_of_net_moment_muB": 0.0}, "structure": {"cell": {"a": 8.403}, "sites": [["Ti", "4a", 0, 0, 0], ["Ti", "24d", 0, 0.25, 0.25], ["Si", "4b", 0.5, 0.5, 0.5], ["N", "8c", 0.25, 0.25, 0.25], ["N", "24e", 0.2688, 0, 0]], "relaxed_in": "r²SCAN", "starting_structure": "an ordered model of a disordered alloy, made by putting other elements into a structure from the Materials Project or the Crystallography Open Database and relaxing it with the learned potential PET-OMat"}, "ground_state": {"method": "r²SCAN", "program": "dft", "energy_above_hull_meV_per_atom": 175, "magnetic_order": "none"}, "notes_on_the_results": {"notes": ["Since its energy is below zero, the perfect crystal would give up some Si to the element.", "Relaxing moves the nearest atoms: 6 N by 0.26 Å outwards on average.", "A learned potential (PET-OMat) gave DFT its first guess, and found no other low minimum by pushing the atoms around this vacancy."]}, "run_times": {"this_property": ["The learned potential PET-OMat, relaxations of a supercell with a vacancy (95 atoms, 1 defect position): 24 s on 16 vCPUs (AMD EPYC).", "r²SCAN relaxation in a fixed cell, 2 runs (3×3×3 k-mesh, 5 steps): 48 s (96 atoms) and 51 s (95 atoms) on 16 vCPUs (AMD EPYC).", "r²SCAN single point, 4 runs (95 atoms): from 30 s (3×3×3 k-mesh) to 2.1 min (192 k-points) on 16 vCPUs (AMD EPYC), summing to 4.9 min.", "r²SCAN single point, 2 runs (16 atoms): 19 s (162 k-points) and 81 s (1,152 k-points) on 4 vCPUs (AMD EPYC).", "Together these used 2.0 vCPU-hours.", "Its runs, timed or not, include those on the perfect crystal, but not any shared ones behind its element's energy."]}}